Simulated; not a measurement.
{"formula": "MgHg3Te4", "space_group": "P-43m", "property": "point defect", "of": {"defect": "Mg vacancy"}, "method": {"name": "HSE06 supercell at one k-point, with the atoms held where r²SCAN+rVV10 left them after a search in PBEsol, and corrected for its size", "program": "VASP 6.6.1, with our DFT code for the band gap and the permittivities, and pydefect 0.10.1 for the correction", "known_error": "This sort of defect wasn't checked systematically, but donors' levels deeper than 0.1 eV were 0.3 eV from measured ones on average, and anion vacancies' 0.5 eV."}, "notes": ["Charges from +4 to −2 were calculated, in a supercell of 48 atoms whose images lie 11.3 Å apart. There, at one mean-value k-point, away from Γ, VASP relaxed 23 defect structures with PBEsol, and then, with r²SCAN+rVV10, the best at each charge that the defect held. A relaxation stops, often at its first step in the second functional, once it is predicted to gain under 4 meV more in the first or 8 meV in the second, and that gain is counted. One that runs out of steps may have up to 50 meV left. The size correction (after Kumagai and Oba) uses a static permittivity of 16.8, from our DFT code's perturbation theory with r²SCAN. That functional gives this crystal a direct gap of only 0.40 eV, so the permittivity is a rough one, from a coarse k-mesh that avoids the points of high symmetry.", "The remaining notes are on the crystal's structure and ground state.", "The ground state's two gaps alone don't show whether spin–orbit coupling has inverted the bands.", "With spin–orbit coupling a gap in r²SCAN+rVV10 is usually too narrow, unless the bands are inverted, so it needn't be nearer the real one than the gap without."], "caution": "Some of these results are doubtful; see the notes after them.", "values": {"host_band_gap_eV": 0.77, "stable_charges": [3, 2, 0, -2], "further_charges_may_be_stable": true, "transition_levels": [{"charges": "+3/+2", "above_valence_band_eV": 0.0, "below_conduction_band_eV": 0.77}, {"charges": "+2/0", "above_valence_band_eV": 0.21, "below_conduction_band_eV": 0.56}, {"charges": "0/-2", "above_valence_band_eV": 0.42, "below_conduction_band_eV": 0.34}]}, "structure": {"cell": {"a": 6.504}, "sites": [["Mg", "1a", 0, 0, 0], ["Hg", "3c", 0, 0.5, 0.5], ["Te", "4e", 0.2473, 0.2473, 0.2473]], "relaxed_in": "r²SCAN+rVV10", "starting_structure": "a calculated one, made by putting other elements into a structure from the Materials Project or the Crystallography Open Database and relaxing it with the learned potential PET-OMat"}, "ground_state": {"method": "r²SCAN+rVV10", "program": "our DFT code", "energy_above_hull_meV_per_atom": 13, "magnetic_order": "none"}, "notes_on_the_results": {"notes": ["VASP then ran HSE06 on eight of the defect's structures and on the perfect cell, with the atoms held. Those are the states that were stable in r²SCAN or might become so, and the hybrid hasn't tested any other charge. The valence-band top is the perfect cell's highest level, moved by r²SCAN's step from its k-point to the true top, and the gap of 0.8 eV is HSE06's by our DFT code. These values leave out spin–orbit coupling, which narrows the ground state's gap by 0.24 eV.", "As the Fermi level rises through the gap, the defect's charge goes from +3 to +2, then 0, then −2. (+3/+2) lies 0.00 eV above the valence-band top and 0.77 eV below the conduction-band bottom. (+2/0) lies 0.21 eV above the valence-band top and 0.56 eV below the conduction-band bottom. It takes more than one electron at once, and there the charge +1 lies at most 0.21 eV higher (which is what a free hole adds to the charge of 0), so the size of any negative U isn't known. (0/−2) lies 0.42 eV above the valence-band top and 0.34 eV below the conduction-band bottom. It takes more than one electron at once (negative U), and there the charge −1 lies 0.26 eV higher.", "Counting from the valence-band top, the study from r²SCAN+rVV10's energies, in the same gap, has (+2/0) at 0.10 eV; (0/−2) at 0.28 eV.", "At a charge of −2, its 4 nearest Te (at first 2.79 Å away) move about 0.35 Å inwards. At a charge of 0, its 4 nearest Te (at first 2.79 Å away) move by 0.3 to 0.7 Å inwards, and two Te have formed a bond of 2.83 Å. At a charge of +2, one Te atom nearby moves 2.1 Å towards the site, and then has 2 Te at 2.82 Å and 1 Hg at 3.29 Å. At a charge of +3, with one unpaired electron and 83% of the atoms' spin on four Te, one Te atom nearby moves 2.9 Å, into the empty site, and then has 3 Te at 2.92 Å.", "At a charge of +2, HSE06 leaves a force of 0.7 eV/Å, net of any in the perfect cell, on an atom, so that state might gain up to some tenths of an eV by relaxing.", "At a charge of 0 or above, the vacancy's holes can bond the anions around it in many ways. So further starting structures brought those anions together, or moved one towards the empty site. The most promising new structures, if any, were also relaxed in r²SCAN+rVV10, and count where it finds them clearly lower. A still lower one isn't ruled out. That near the valence-band top, and at so high a charge, (+3/+2) and (+2/0) may not lie in the gap at all, given the error of the correction for the cell's size.", "At a charge of +3 it has in effect become Te on Mg's site beside a vacancy of Te. No barrier to that change was calculated, so a plain vacancy may persist, with other levels. Only the nearest neighbours are listed, so longer bonds may be left out.", "Another form of this crystal is 1 meV per atom lower, so this one may be unstable to a distortion that this supercell can't hold.", "The remaining notes are on the crystal's structure and ground state.", "In r²SCAN+rVV10, a gap as narrow as this crystal's is often half the real one, or less."]}, "run_times": {"this_property": ["Our DFT code, r²SCAN single point, 2 runs (8 atoms): 5 s (32 k-points) and 10 s (128 k-points) on 4 vCPUs (Intel Xeon 6975P-C).", "Our DFT code, r²SCAN single point with band energies, 3 runs (8 atoms, 5×5×5 k-mesh): from 7 s (bands at 4 k-points) to 26 s (bands at 36 k-points) on 4 vCPUs, summing to 45 s.", "Our DFT code, HSE06 single point with band energies (8 atoms, 54 k-points, bands at 1 k-point): 41 s on 16 vCPUs (AMD EPYC).", "Our DFT code, r²SCAN DFPT permittivity and Born charges with their ground state (8 atoms, 32 k-points): 5.0 min on 4 vCPUs (Intel Xeon 6975P-C).", "Our DFT code, r²SCAN DFPT Γ-point phonons with their ground state (8 atoms, 32 k-points): 13 min on 4 vCPUs (Intel Xeon 6975P-C).", "pydefect, finite-size charge corrections, 34 runs: 2 to 3 s each on 4 vCPUs (AMD EPYC), summing to 94 s.", "Its runs, timed or not, include those on the perfect crystal, and the semilocal search for the defect's structures."]}}